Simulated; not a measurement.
{"formula": "Ta5Mo4Mn", "space_group": "P4/mmm", "property": "magnetic ground state among collinear orders", "method": {"name": "r²SCAN", "program": "dft", "known_error": "On metals of V to Ni other than oxides and halides in our tests, it told rightly whether a magnet has a net moment or is an antiferromagnet in 82 of 96, made strong magnets' net moments 14% too large on average, and gave moments to 13 of 22 that have no magnetic order. Its competing phases and elements may have used any of our builds. Put on one zero, their energies agreed within 0.13 meV per atom in nine of ten, but about one magnetic run in fifty ended in another state."}, "notes": ["The values leave out spin–orbit coupling."], "structure": {"cell": {"a": 3.184, "c": 15.96}, "sites": [["Ta", "1a", 0, 0, 0], ["Ta", "2g", 0, 0, 0.2037], ["Ta", "2g", 0, 0, 0.4061], ["Mo", "2h", 0.5, 0.5, 0.1016], ["Mo", "2h", 0.5, 0.5, 0.3047], ["Mn", "1d", 0.5, 0.5, 0.5]], "relaxed_in": "r²SCAN", "starting_structure": "a calculated one from the Alexandria database"}, "values": {"magnetic_order": "none", "kind_of_order_is_decided_in_this_method": true, "net_moment_μB_per_formula_unit": 0.0}, "ground_state": {"method": "r²SCAN", "program": "dft", "energy_above_hull_meV_per_atom": 27}, "notes_on_the_results": {"notes": ["This is the lowest state found from 11 collinear starts. With the two compared states relaxed and with the full k-points, this state lies 93 meV per Mn below parallel spins."]}}